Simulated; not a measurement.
{"formula": "Ag2SnF6", "space_group": "P4_2/mnm", "property": "effective masses", "method": {"name": "r²SCAN without spin–orbit coupling or phonons, as the bare bands' conductivity masses, averaged over each edge's carriers at 300 K", "program": "The DFT code and BoltzTraP2 26.3.1"}, "notes": ["A carrier's mass is the harmonic mean over directions.", "The distance to the next band is the least at one k-point, among the states within 0.1 eV of the edge.", "Spin–orbit coupling on its heavy atoms can change the masses markedly.", "Coordinates of k are in the reciprocal axes of the conventional cell.", "The remaining notes are on the crystal's structure and ground state.", "r²SCAN puts Cu's and Ag's filled d levels too high, so such a compound's gap is typically 1 to 2 eV too narrow, and can close."], "caution": "Some of these results are doubtful; see the notes after them.", "values": {"electron_mass_mₑ": 0.51, "electron_masses_by_direction_mₑ": {"in the ab plane": 0.52, "along c": 0.5}, "electron_density_of_states_mass_mₑ": 0.51, "effective_density_of_conduction_states_at_300_K_per_cm3": 9.1e+18, "conduction_bottom_at": "Γ", "distance_to_the_next_conduction_band_eV": 1.38, "hole_mass_mₑ": 6.0, "hole_masses_by_direction_mₑ": {"in the ab plane": 4.5, "along c": 18}, "hole_density_of_states_mass_mₑ": 17, "effective_density_of_valence_states_at_300_K_per_cm3": 1.8e+21, "valence_top_at": "near k = (0.37, 0.08, 0)", "distance_to_the_next_valence_band_eV": 0.0}, "structure": {"cell": {"a": 5.289, "c": 10.532}, "sites": [["Ag", "4e", 0, 0, 0.3382], ["Sn", "2a", 0, 0, 0], ["F", "4f", 0.2639, 0.2639, 0], ["F", "8j", 0.3186, 0.3186, 0.3628]], "relaxed_in": "r²SCAN", "starting_structure": "a calculated one from the Alexandria database"}, "ground_state": {"method": "r²SCAN", "program": "dft", "energy_above_hull_meV_per_atom": 9, "magnetic_order": "none"}, "notes_on_the_results": {"notes": ["The gap of these bands, 1.72 eV, is well under HSE06's with spin–orbit coupling, 3.17, so their edges may be other states than the real ones, or have other shapes.", "The remaining notes are on the crystal's structure and ground state.", "The crystal lies 9 meV per atom above another structure of this formula, one from our own calculations in space group C2/m."], "on_the_method": {"known_error": "We have no test on bands as narrow as its holes', whose masses depend strongly on the functional, and whose real carriers often hop as small polarons."}}, "run_times": {"this_property": ["r²SCAN single point with band energies, 3 runs (18 atoms, 36 k-points): from 8 s (bands at 1 k-point) to 14 s (bands at 30 k-points) on 4 vCPUs (AMD EPYC), summing to 35 s.", "r²SCAN single point with band energies, 4 runs (18 atoms, 36 k-points): from 12 s (bands at 169 k-points) to 17 s (bands at 320 k-points) on 16 vCPUs (AMD EPYC), summing to 57 s.", "BoltzTraP2, band interpolation and Boltzmann transport (18 atoms, 9 bands, 418 irreducible k-points): 12 s on 4 vCPUs (Intel Xeon).", "Together these used 18 vCPU-minutes."]}}